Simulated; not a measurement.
{"formula": "HgCd3Se4", "space_group": "Pmn2_1", "property": "electronic permittivity and Born charges", "method": {"name": "HSE06 perturbation theory, with the ions held, on the structure from r²SCAN+rVV10", "program": "dft", "known_error": "In our tests of HSE06 on 19 crystals without moments, the electronic permittivity was typically 2% from the measured one, and at worst 35% too low."}, "notes": ["The indices and the reflectance, at normal incidence, hold well below the gap and above the vibrations, and the polarisability is by Clausius and Mossotti's relation. A single permittivity is a mean over directions, and the single index and the reflectance follow from the mean electronic permittivity. The principal indices are listed lowest first, and the birefringence is their spread.", "Tensors have x along a and y in the plane of a and b, and a Born tensor is that of the atom at its site's listed position, with a row for each direction of the field. An element's sites are numbered in the structure's order.", "The structure's stability wasn't tested in HSE06.", "The values leave out spin–orbit coupling.", "The remaining notes are on the crystal's structure and ground state.", "Without spin–orbit coupling, a narrow gap in r²SCAN+rVV10 of a compound of Sb, Te, Hg or Tl can be too wide as well as too narrow.", "With spin–orbit coupling a gap in r²SCAN+rVV10 is usually too narrow, so it needn't be nearer the real one than the gap without."], "caution": "Some of these results are doubtful; see the notes after them.", "values": {"electronic_permittivity": 6.69, "refractive_index": 2.59, "principal_refractive_indices": [2.579, 2.581, 2.6], "birefringence": 0.021, "reflectance_below_the_gap": 0.196, "electronic_polarisability_Å3_per_formula_unit": 35.7, "electronic_permittivity_tensor": [[6.65, 0, 0], [0, 6.66, 0], [0, 0, 6.76]], "born_charges_e": [{"site": "Hg", "mean": 2.63, "tensor": [[2.62, 0, 0], [0, 2.55, -0.02], [0, -0.01, 2.71]]}, {"site": "Cd1", "mean": 2.22, "tensor": [[2.27, 0, 0], [0, 2.11, -0.11], [0, 0.15, 2.29]]}, {"site": "Cd2", "mean": 2.23, "tensor": [[2.15, 0.08, -0.13], [-0.15, 2.26, -0.04], [0.14, 0.08, 2.3]]}, {"site": "Se1", "mean": -2.3, "tensor": [[-2.2, 0, 0], [0, -2.22, 0.01], [0, 0.01, -2.48]]}, {"site": "Se2", "mean": -2.32, "tensor": [[-2.19, 0, 0], [0, -2.37, 0.07], [0, 0.02, -2.38]]}, {"site": "Se3", "mean": -2.35, "tensor": [[-2.39, -0.09, 0.05], [0, -2.29, 0.03], [0.04, 0.01, -2.37]]}]}, "structure": {"cell": {"a": 8.643, "b": 7.488, "c": 7.061}, "sites": [["Hg", "2a", 0, 0.1661, 0], ["Cd", "2a", 0, 0.8335, 0.5008], ["Cd", "4b", 0.25, 0.6665, 0.0006], ["Se", "2a", 0, 0.1665, 0.6222], ["Se", "2a", 0, 0.8311, 0.1261], ["Se", "4b", 0.2485, 0.6658, 0.626]], "relaxed_in": "r²SCAN+rVV10", "starting_structure": "a calculated one from the Alexandria database"}, "ground_state": {"method": "r²SCAN+rVV10", "program": "dft", "energy_above_hull_meV_per_atom": 11, "magnetic_order": "none"}, "notes_on_the_results": {"notes": ["Those differ slightly, which adds to the error of any difference between the runs, and can by itself fail a check.", "The field's k-mesh was a little too coarse. So HSE06's response is corrected by two thirds of the change that r²SCAN shows from that mesh to a converged one, since HSE06's electronic permittivity changed by about that share in our tests. Uncorrected, the mean electronic permittivity is 6.55.", "Where the gap without exact exchange is narrow or closed, as it is here, HSE06's electronic permittivity can be far off.", "The remaining notes are on the crystal's structure and ground state.", "The ground state's band edges weren't searched for again with spin–orbit coupling, so its gap with that may be too wide."]}, "run_times": {"this_property": ["HSE06 single point (16 atoms, 3×3×3 k-mesh): 50 s on 16 vCPUs (Intel Xeon).", "HSE06 DFPT permittivity and Born charges with their ground state (16 atoms, 3×3×3 k-mesh): 26 min on 32 vCPUs (Intel Xeon).", "r²SCAN DFPT permittivity and Born charges with their ground state (16 atoms, 3×3×3 k-mesh): 3.2 min on 16 vCPUs (AMD EPYC).", "r²SCAN DFPT permittivity and Born charges with their ground state (16 atoms, 96 k-points, further k-points of its own for the field's response): 2.7 min on 16 vCPUs (AMD EPYC).", "Together these used 16 vCPU-hours."]}}